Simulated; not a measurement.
{"series": "The resistance of grain boundaries in Nb (bcc): twist on (110)", "what_changes": "the twist angle. A member keeps its usual name, which may be another description of the same boundary.", "about": "These values are gathered from the members' own records, and the series may have further members that aren't given here. A pair of members is compared in the methods that have both. The methods disagree on it if two put it in opposite orders, each by more than any stated margin, and it's otherwise too close to tell if one is within that margin. Signs are counted likewise. A percentage is null where the mean size is within the margin. Agreement between methods doesn't show that they're right.", "quantities": [{"quantity": "the specific resistance at 300 K, in fΩ m²", "methods_and_checks": ["Landauer transmission from plane-wave DFT, in r²SCAN, PBEsol and LAK (the meta-GGA of Lebeda, Aschebrock and Kümmel), across one flat, ordered boundary that r²SCAN relaxed from potentials' proposals. The resistance leaves out the perfect crystals' ballistic one. This method missed its lab check. As a share of what measured polycrystals show for each boundary crossed, which is itself uncertain by up to twofold, the median resistance of clean coincidence boundaries was about 90% in Al, 20% in Cu and 20% in Ni. Against less certain measurements it was about 50% in Au and 80% in Mo. Aluminium's coherent twin resisted 9 times as much as in its one measurement, in each of two programs. Earlier studies by this method missed too, as real boundaries in bulk metals resisted more than the calculated ones."], "members": [{"member": "Σ9 (110) twist boundary, at 38.9°", "r²SCAN": 0.703, "PBEsol": 0.671, "LAK": 0.739}, {"member": "Σ3 (110) twist boundary, at 70.5°", "r²SCAN": 0.473, "PBEsol": 0.463, "LAK": 0.487}], "agreement": {"margin": 0.02, "all methods": {"on_each_member's_sign": {"agree": 2, "disagree": 0}, "on_each_pair's_order": {"agree": 1, "disagree": 0}}, "PBEsol against r²SCAN": {"on_each_member's_sign": {"agree": 2, "disagree": 0}, "on_each_pair's_order": {"agree": 1, "disagree": 0}, "mean_difference": -0.021, "mean_absolute_difference_as_percent_of_the_mean_size": 3.6, "mean_absolute_difference_in_changes_between_members_as_percent_of_their_mean_size": 9.6}, "LAK against r²SCAN": {"on_each_member's_sign": {"agree": 2, "disagree": 0}, "on_each_pair's_order": {"agree": 1, "disagree": 0}, "mean_difference": 0.025, "mean_absolute_difference_as_percent_of_the_mean_size": 4.3, "mean_absolute_difference_in_changes_between_members_as_percent_of_their_mean_size": 9.6}}}]}